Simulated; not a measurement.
{"formula": "Zr6In5Al", "space_group": "Immm", "property": "orbital make-up of the electronic states", "method": {"name": "r²SCAN, with Löwdin's projections of the states", "program": "our DFT code", "known_error": "In our tests on 61 crystals, our DFT code and VASP agreed within 0.05 eV on a centre and 1 point on a share nine times in ten, but another choice of orbitals often changes a share by 10 to 60% of itself, and typically moves a centre by 0.1 eV, or by 0.3 for an early metal's d and 0.7 for a metal's p."}, "notes": ["Our DFT code projects the states on free atoms' orbitals, made orthogonal by Löwdin's method, and our own script averages over energy, so counts and shares are approximate.", "A shell's centre is the mean energy of the middle 80% of its filled states, over all its element's atoms, and its marks are the means around their 10% and 90% points. Its count includes its share of the bonds, so a formally empty shell has one too.", "Energies are from the Fermi level, and states are counted down to −17 eV. A shell may have gaps between its marks, so its centre is a mean and needn't be a level. Weight in a distant band can pull a mark far out, and the centre too.", "Densities of states are of both spins, and are converged to about 5%, except beside narrow peaks and in dips. Those at the Fermi level are averaged over about 0.1 eV, so beside a steep edge they take in its tail.", "The rest of the states lies in shells that aren't named, such as most elements' outer s, or in no orbital, as between the atoms. Most metals' empty p shells aren't projected on, so their neighbours' counts and shares take in part of that weight.", "These states are calculated without spin–orbit coupling, which would split In 5p."], "values": {"filled_shells": {"Zr 4d": {"electrons_per_atom": 3.1, "centre_eV": -1.59, "lower_mark_eV": -4.6, "upper_mark_eV": -0.3}, "In 5s": {"electrons_per_atom": 1.0, "centre_eV": -6.19, "lower_mark_eV": -8.3, "upper_mark_eV": -3.1}, "In 5p": {"electrons_per_atom": 2.3, "centre_eV": -2.78, "lower_mark_eV": -6.5, "upper_mark_eV": -0.8}, "Al 3p": {"electrons_per_atom": 2.2, "centre_eV": -2.63, "lower_mark_eV": -6.3, "upper_mark_eV": -0.8}}, "states_at_the_fermi_level_per_eV_per_atom": 0.56, "mean_states_per_eV_per_atom_in_ranges_from_the_fermi_level": {"−1.5 to 0 eV": 0.74, "−0.3 to 0 eV": 0.68, "0 to 0.3 eV": 0.49, "0 to 1.5 eV": 0.55}, "shares_at_the_fermi_level_percent": {"Zr 4d": 78, "In 5p": 12, "Al 3p": 3, "In 5s": 2, "the rest": 5}, "states_at_the_fermi_level_per_eV_per_atom_of_its_element": {"Zr 4d": 0.88, "In 5s": 0.023, "In 5p": 0.17, "Al 3p": 0.17}}, "structure": {"cell": {"a": 4.422, "b": 8.807, "c": 13.247}, "sites": [["Zr", "4g", 0, 0.2635, 0], ["Zr", "8l", 0, 0.2438, 0.3347], ["In", "2b", 0, 0.5, 0.5], ["In", "4i", 0, 0, 0.1627], ["In", "4j", 0.5, 0, 0.3322], ["Al", "2c", 0.5, 0.5, 0]], "relaxed_in": "r²SCAN", "starting_structure": "a calculated one from the Alexandria database"}, "ground_state": {"method": "r²SCAN", "program": "our DFT code", "energy_above_hull_meV_per_atom": 16, "magnetic_order": "none"}, "notes_on_the_results": {"notes": ["Within 1.5 eV of the Fermi level the density of states, per eV and atom and averaged over about 0.1 eV, is highest (0.94) at −0.60 eV. It stays above half of that from −2.93 to +0.47 eV. Within 1.5 eV of the Fermi level it is lowest (0.43) at +0.60 eV."]}, "run_times": {"this_property": ["Our DFT code, r²SCAN single point with density of states (12 atoms, 9×9×9 k-mesh, 17×17×17 k-mesh for the density of states): 67 s on 16 vCPUs (AMD EPYC)."]}}